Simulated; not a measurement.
{"formula": "Pt3Sn2Ge2", "space_group": "C2/m", "property": "Bader charges", "method": {"name": "r²SCAN, with Bader's analysis of the density", "program": "our DFT code", "known_error": "In our tests on over 100 crystals, our DFT code's and VASP's mean charges of an element differed by 0.01 e in the median, and by about 0.3 e at most, in perchlorates, where our DFT code's match a calculation with all the electrons."}, "notes": ["Sites are numbered by element in the order of the structure's list, and are given only where an element's atoms differ by 0.05 e or more.", "A Bader charge is not an oxidation state: in a salt it's usually smaller, and in an alloy it also counts how the atoms share the space.", "Our own script averages the atoms' charges, and gives any maximum of the density on a bond between two like atoms of a non-metal or metalloid to those atoms.", "Electrons between the atoms, as in an electride, count as an atom's unless the density has a maximum there.", "The values leave out spin–orbit coupling."], "values": {"mean_charges_e": {"Pt": -0.87, "Sn": 0.72, "Ge": 0.59}, "charges_of_unlike_sites_e": {"Pt1": -0.83, "Pt2": -0.9}, "mean_basin_volumes_Å3": {"Pt": 21.9, "Sn": 21.6, "Ge": 15.5}}, "structure": {"cell": {"a": 12.631, "b": 3.913, "c": 6.377, "beta": 117.51}, "sites": [["Pt", "2a", 0, 0, 0], ["Pt", "4i", 0.2489, 0, 0.2205], ["Sn", "4i", 0.1179, 0, 0.4864], ["Ge", "4i", 0.3816, 0, 0.0364]], "relaxed_in": "r²SCAN", "starting_structure": "a calculated one from the Alexandria database"}, "ground_state": {"method": "r²SCAN", "program": "our DFT code", "energy_above_hull_meV_per_atom": 63, "magnetic_order": "none"}, "run_times": {"this_property": ["Our DFT code, r²SCAN single point with Bader charges (7 atoms, 648 k-points): 9 s on 16 vCPUs (AMD EPYC)."]}}